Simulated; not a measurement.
{"formula": "La4BiPTe2", "space_group": "P2/m", "property": "orbital make-up of the electronic states", "method": {"name": "r²SCAN+rVV10, with Löwdin's projections of the states", "program": "our DFT code", "known_error": "In our tests on 61 crystals, our DFT code and VASP agreed within 0.05 eV on a centre and 1 point on a share nine times in ten, but another choice of orbitals often changes a share by 10 to 60% of itself, and typically moves a centre by 0.1 eV, or by 0.3 for an early metal's d and 0.7 for a metal's p."}, "notes": ["Our DFT code projects the states on free atoms' orbitals, made orthogonal by Löwdin's method, and our own script averages over energy, so counts and shares are approximate.", "A shell's centre is the mean energy of the middle 80% of its filled states, over all its element's atoms, and its marks are the means around their 10% and 90% points. Its count includes its share of the bonds, so a formally empty shell has one too.", "Energies are from the Fermi level, and states are counted down to −12 eV, or −17 for La 5d, Bi 6s, Bi 6p, P 3p, Te 5s and Te 5p. A shell may have gaps between its marks, so its centre is a mean and needn't be a level. Weight in a distant band can pull a mark far out, and the centre too.", "Densities of states are of both spins, and are converged to about 5%, except beside narrow peaks and in dips. Those at the Fermi level are averaged over about 0.1 eV, so beside a steep edge they take in its tail.", "The rest of the states lies in shells that aren't named, such as most elements' outer s, or in no orbital, as between the atoms. Most metals' empty p shells aren't projected on, so their neighbours' counts and shares take in part of that weight.", "The d shell of La is wide enough to take in part of the neighbours' states, so its weight in the filled states and at the Fermi level can be too high.", "The f shell of La is empty in the free atom, so its count is mixed in from other states, and its weight in the filled states and at the Fermi level depends much on the projection.", "These states are calculated without spin–orbit coupling, which would split Bi 6p and Te 5p."], "values": {"filled_shells": {"La 5d": {"electrons_per_atom": 2.1, "centre_eV": null, "lower_mark_eV": null, "upper_mark_eV": -0.3}, "La 4f": {"electrons_per_atom": 0.2, "centre_eV": -2.07, "lower_mark_eV": -4.6, "upper_mark_eV": -0.2}, "Bi 6s": {"electrons_per_atom": 1.5, "centre_eV": -10.82, "lower_mark_eV": -10.9, "upper_mark_eV": -10.7}, "Bi 6p": {"electrons_per_atom": 3.6, "centre_eV": -2.26, "lower_mark_eV": -3.4, "upper_mark_eV": -1.8}, "P 3p": {"electrons_per_atom": 3.8, "centre_eV": -2.67, "lower_mark_eV": -3.4, "upper_mark_eV": -2.2}, "Te 5s": {"electrons_per_atom": 1.6, "centre_eV": -11.9, "lower_mark_eV": -12.2, "upper_mark_eV": -11.5}, "Te 5p": {"electrons_per_atom": 4.4, "centre_eV": -3.65, "lower_mark_eV": -4.5, "upper_mark_eV": -2.4}}, "states_at_the_fermi_level_per_eV_per_atom": 0.47, "mean_states_per_eV_per_atom_in_ranges_from_the_fermi_level": {"−1.5 to 0 eV": 0.17, "−0.3 to 0 eV": 0.44, "0 to 0.3 eV": 0.45, "0 to 1.5 eV": 1.02}, "shares_at_the_fermi_level_percent": {"La 5d": 76, "La 4f": 12, "Te 5p": 4, "Bi 6p": 3, "P 3p": 1, "the rest": 5}, "states_at_the_fermi_level_per_eV_per_atom_of_its_element": {"La 5d": 0.71, "La 4f": 0.11, "Bi 6s": 0.002, "Bi 6p": 0.099, "P 3p": 0.052, "Te 5s": 0.003, "Te 5p": 0.073}}, "structure": {"cell": {"a": 7.872, "b": 4.49, "c": 7.872, "beta": 109.02}, "sites": [["La", "2m", 0.2249, 0, 0.7255], ["La", "2n", 0.2355, 0.5, 0.2632], ["Bi", "1a", 0, 0, 0], ["P", "1f", 0, 0.5, 0.5], ["Te", "1e", 0.5, 0.5, 0], ["Te", "1g", 0.5, 0, 0.5]], "relaxed_in": "r²SCAN+rVV10", "starting_structure": "a calculated one from the Alexandria database"}, "ground_state": {"method": "r²SCAN+rVV10", "program": "our DFT code", "energy_above_hull_meV_per_atom": 32, "magnetic_order": "none"}, "notes_on_the_results": {"notes": ["Part of La 5d lies far down, among the s bands, which pull its lower mark down to −8.1 eV, and can pull its centre too, which comes out at −2.82 eV, so neither is given as a value.", "Within 1.5 eV of the Fermi level the density of states, per eV and atom and averaged over about 0.1 eV, is highest (4.63) at the upper end of that range. Within 1.5 eV of the Fermi level it is lowest (0.004) at −1.20 eV."]}, "run_times": {"this_property": ["Our DFT code, r²SCAN+rVV10 single point with density of states (8 atoms, 200 k-points, 1,215-point k-mesh for the density of states): 40 s on 16 vCPUs (AMD EPYC)."]}}